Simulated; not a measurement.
{"formula": "BaGa2Si2O8", "space_group": "C2/c", "property": "relaxed structure and ground state", "method": {"name": "PBE0", "program": "dft", "in_general": "The crystal is relaxed with density functional theory in a plane-wave PAW code, using PBE0, a hybrid functional with a quarter of exact exchange, with spin. DFT starts from a learned potential's guess (PET-MAD or PET-OMat) where that lies near the starting structure, and from the starting structure too where the guess goes far. A few collinear magnetic orders are tried wherever a moment survives, and the relaxation keeps the starting symmetry unless such an order lowers it. All this is at 0 K, for perfectly ordered crystals, without zero-point energy, spin–orbit coupling, a Hubbard U or long-range dispersion forces. Here r²SCAN relaxes each crystal first and searches its magnetic orders. PBE0 then relaxes it again on a coarser k-mesh, and its energy is corrected to the usual mesh by the change that r²SCAN shows between the two. In HSE06, where we tested it, that leaves an error of about 2 meV per atom in an insulator, and up to 20 in a metal. Where both functionals give a crystal no moments and a gap of over 0.15 eV, and r²SCAN shows that the coarser mesh displaces its structure, that is corrected in the same way."}, "values": {"volume_Å3_per_atom": 14.86, "density_g_per_cm3": 3.96, "formation_energy_eV_per_atom": -2.686, "band_gap_eV": 6.73, "least_direct_gap_eV": 6.75, "magnetic_order": "none"}, "structure": {"cell": {"a": 13.523, "b": 13.283, "c": 8.757, "beta": 100.75}, "sites": [["Ba", "8f", 0.1856, 0.251, 0.2141], ["Ga", "8f", 0.0764, 0.125, 0.5348], ["Ga", "8f", 0.1304, 0.4335, 0.8868], ["Si", "8f", 0.0767, 0.362, 0.521], ["Si", "8f", 0.144, 0.0716, 0.9051], ["O", "8f", 0.0444, 0.3677, 0.9919], ["O", "8f", 0.06, 0.1201, 0.9947], ["O", "8f", 0.1073, 0.2502, 0.468], ["O", "8f", 0.1162, 0.4317, 0.3921], ["O", "8f", 0.1336, 0.0492, 0.4009], ["O", "8f", 0.1366, 0.3825, 0.696], ["O", "8f", 0.1432, 0.1185, 0.7344], ["O", "8f", 0.2495, 0.1162, 0.0048]], "relaxed_in": "PBE0", "starting_structure": "a measured one from the Crystallography Open Database", "before_relaxation": {"space_group": "C2/c", "cell": {"a": 13.468, "b": 13.212, "c": 8.726, "beta": 100.88}, "sites": [["Ba", "8f", 0.1848, 0.2497, 0.2153], ["Ga", "8f", 0.0763, 0.1245, 0.5335], ["Ga", "8f", 0.1311, 0.4343, 0.8858], ["Si", "8f", 0.0763, 0.3628, 0.5206], ["Si", "8f", 0.144, 0.0694, 0.9024], ["O", "8f", 0.0448, 0.3687, 0.9911], ["O", "8f", 0.0597, 0.1175, 0.9943], ["O", "8f", 0.1061, 0.2502, 0.4688], ["O", "8f", 0.1159, 0.4308, 0.3897], ["O", "8f", 0.1349, 0.0521, 0.398], ["O", "8f", 0.1383, 0.3838, 0.6954], ["O", "8f", 0.1434, 0.1179, 0.7317], ["O", "8f", 0.2499, 0.1159, 0.0041]]}}, "measured": ["Measured at an unlisted temperature: a = 13.468 Å, b = 13.212 Å, c = 8.726 Å and β = 100.88° (Kroll et al., Acta Crystallographica B 34, 359, 1978; COD 2106371). The relaxed volume is 1.4% larger. In the measured cell, the relaxed fractional coordinates put every atom within 0.06 Å of its measured place."], "notes_on_the_results": {"notes": ["Relaxed BaGa₂Si₂O₈: space group C2/c, 52 atoms in the primitive cell, 14.86 Å³ per atom, 3.96 g/cm³", "Neighbours: Ba has 9 O at 2.64 to 3.28 Å [1 more O at 3.56 Å]. Ga1 and Ga2 have 4 O at 1.80 to 1.84 Å [GaO₄ tetrahedron, angles 98 to 116°]. Si1 and Si2 have 4 O at 1.61 to 1.64 Å [SiO₄ tetrahedron, angles 101 to 116°]. O1, O2, O3 and O7 have 1 Si at 1.62 to 1.63 Å, 1 Ga at 1.81 to 1.84 Å (Si–O–Ga 130 to 146°) and 1 Ba at 2.64 to 2.91 Å. O4, O5 and O6 have 1 Si at 1.61 to 1.63 Å, 1 Ga at 1.80 to 1.82 Å (Si–O–Ga 126 to 146°) and 1 Ba at 2.97 to 3.28 Å. O8 has 1 Si at 1.64 Å, 1 Ga at 1.84 Å (Si–O–Ga 138°) and 2 Ba at 2.81 and 2.86 Å. The shortest Ga–Si distance is 3.06 Å, Ba–Si 3.57 Å, Ba–Ga 3.71 Å and Ga–Ga 3.88 Å.", "Formation energy: −2.686 eV per atom, from bcc Ba (space group Im-3m), α-Ga (space group Cmce), Si (space group Fd-3m) and O₂ molecules.", "Magnetism: no moments.", "r²SCAN had relaxed the crystal to 14.77 Å³ per atom.", "Band gap (PBE0): 6.73 eV, indirect, from the zone-boundary point k = (1, 0, 0) to Γ. The least direct gap is 6.75 eV, at Γ. On this structure r²SCAN's gap is 4.79 eV, and its least direct gap is 4.82 eV. Here k is in the reciprocal axes of the conventional cell."]}, "run_times": {"this_calculation": ["The learned potential PET-MAD, first guess at the structure, which DFT may not use (52 atoms): 23 s on 4 vCPUs (AMD EPYC).", "r²SCAN single point, 3 runs (52 atoms): from 22 s (54 k-points) to 25 s (60 k-points) on 16 vCPUs, summing to 72 s.", "r²SCAN single point (52 atoms, 9 k-points): 13 s on 4 vCPUs (AMD EPYC).", "r²SCAN relaxation (52 atoms, 18 k-points, 5 steps): 21 s on 16 vCPUs (Intel Xeon).", "PBE0 relaxation (52 atoms, 9 k-points, 5 steps): 3.9 min on 16 vCPUs (Intel Xeon).", "r²SCAN single point with band energies, 2 runs (52 atoms, 18 k-points): 21 s (bands at 19 k-points) and 42 s (bands at 59 k-points) on 16 vCPUs.", "PBE0 single point (52 atoms, 8 k-points): 23 s on 32 vCPUs (AMD EPYC).", "Together these used 2.0 vCPU-hours."]}}